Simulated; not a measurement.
{"formula": "Cs4ThSe4", "space_group": "C2/m", "property": "Bader charges", "method": {"name": "r²SCAN+rVV10, with Bader's analysis of the density", "program": "our DFT code", "known_error": "In our tests on over 100 crystals, our DFT code's and VASP's mean charges of an element differed by 0.01 e in the median, and by about 0.3 e at most, in perchlorates, where our DFT code's match a calculation with all the electrons."}, "notes": ["A Bader charge is not an oxidation state: in a salt it's usually smaller, and in an alloy it also counts how the atoms share the space.", "Our own script averages the atoms' charges, and gives any maximum of the density on a bond between two like atoms of a non-metal or metalloid to those atoms.", "The values leave out spin–orbit coupling.", "The remaining notes are on the crystal's structure and ground state.", "The gap in r²SCAN+rVV10 is typically 20 to 30% too narrow, by our tests."], "caution": "The crystal's structure or ground state is in some doubt; see the notes after the results.", "structure": {"cell": {"a": 16.783, "b": 4.73, "c": 9.379, "beta": 110.7}, "sites": [["Cs", "4i", 0.2245, 0, 0.8377], ["Cs", "4i", 0.3857, 0, 0.5216], ["Th", "2a", 0, 0, 0], ["Se", "4i", 0.1564, 0, 0.2549], ["Se", "4i", 0.4362, 0, 0.1352]], "relaxed_in": "r²SCAN+rVV10", "starting_structure": "a calculated one from the Alexandria database"}, "values": {"mean_charges_e": {"Cs": 0.75, "Th": 2.26, "Se": -1.31}, "mean_basin_volumes_Å3": {"Cs": 37.6, "Th": 23.6, "Se": 41.7}}, "ground_state": {"method": "r²SCAN+rVV10", "program": "our DFT code", "energy_above_hull_meV_per_atom": 54, "magnetic_order": "none"}, "notes_on_the_results": {"notes": ["The basins leave out 2% of the cell, where the density is under 0.001 electrons per bohr³.", "The remaining notes are on the crystal's structure and ground state.", "The crystal's relaxation moved far from the starting structure."]}, "run_times": {"this_property": ["Our DFT code, r²SCAN+rVV10 single point with Bader charges (9 atoms, 108 k-points): 19 s on 4 vCPUs (AMD EPYC)."]}}